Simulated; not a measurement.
{"formula": "Nb3GeC", "space_group": "Cmcm", "property": "electric field gradients and quadrupole couplings", "method": {"name": "r²SCAN", "program": "dft", "known_error": "In our tests on 74 crystals, 83 quadrupole couplings of various elements lay typically 10% from the measured ones, and within 25% four times in five, though small ones can be far off."}, "notes": ["The gradients are for atoms at rest. Vzz is the tensor's principal value of largest size. A coupling is the size of eQVzz/h, for the isotope's tabulated quadrupole moment Q (Stone, IAEA, INDC(NDS)-0833, 2021). A site's number counts its element's sites in the structure's order."], "caution": "Some of these results are doubtful; see the notes after them.", "structure": {"cell": {"a": 3.343, "b": 10.566, "c": 8.358}, "sites": [["Nb", "4c", 0, 0.052, 0.25], ["Nb", "8f", 0, 0.3663, 0.0529], ["Ge", "4c", 0, 0.7445, 0.25], ["C", "4a", 0, 0, 0]], "relaxed_in": "r²SCAN", "starting_structure": "a calculated one, made by putting other elements into a structure from the Materials Project or the Crystallography Open Database and relaxing it with the learned potential PET-OMat"}, "values": {"sites": {"Nb1": {"Vzz_1e21_V_per_m2": -14.5, "asymmetry": 0.72, "Vzz_axis": "along c", "isotope": "93Nb", "quadrupole_coupling_size_MHz": 112, "highest_NQR_line_MHz": 17.9}, "Nb2": {"Vzz_1e21_V_per_m2": 3.43, "asymmetry": 0.54, "Vzz_axis": "at 74° to its shortest bond (to C)", "isotope": "93Nb", "quadrupole_coupling_size_MHz": 26.5, "highest_NQR_line_MHz": 4.31}, "Ge": {"Vzz_1e21_V_per_m2": -2.16, "asymmetry": 0.71, "isotope": "73Ge", "quadrupole_coupling_size_MHz": 10.3, "highest_NQR_line_MHz": 1.64}, "C": {"Vzz_1e21_V_per_m2": -0.84, "asymmetry": 0.56}}}, "ground_state": {"method": "r²SCAN", "program": "dft", "energy_above_hull_meV_per_atom": 0, "magnetic_order": "none"}, "notes_on_the_results": {"notes": ["By Löwdin's projections, Nb1's d orbitals hold 4.18 electrons, and dxy + dx²−y² − (dxz + dyz)/2 − dz² is +0.01, with z along the axis of Vzz; Nb2's d orbitals hold 4.23 electrons, and dxy + dx²−y² − (dxz + dyz)/2 − dz² is −0.05, with z along the axis of Vzz. These counts move charge from anions to cations, so they compare only between sites with like neighbours, and to about 0.03 electron. A positive imbalance makes Vzz more positive, but uneven p orbitals, which aren't counted, often outweigh it.", "At Ge and C, a coarser mesh of k-points may change the gradient by up to a quarter, or by 0.04 × 10²¹ V/m² where it is small."]}, "run_times": {"this_property": ["r²SCAN single point with electric field gradients, 2 runs (10 atoms): 12 s (1,280 k-points) and 19 s (2,688 k-points) on 16 vCPUs (AMD EPYC).", "r²SCAN single point (10 atoms, 600 k-points): 24 s on 4 vCPUs (AMD EPYC).", "Together these used 9.9 vCPU-minutes."]}}